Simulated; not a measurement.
{"material": "amorphous SiO₂/largely crystalline HfO₂ with an oxide layer of 75% Ac and 25% Gd", "family": "dipole layers between amorphous silica and largely crystalline hafnia", "design": {"dopant": "Gd", "codopant": "Ac", "share": 75}, "added_cations_1e14_per_cm2": {"Ac": 5.44, "Gd": 1.81}, "method": "Learned potentials made this structure. NEP89 quenched the two films, and PET-MAD relaxed them, and then, with every mass set to 25 u, melted the middle of the stack at 5000 K, held it at 3200 K for 4.5 ps, cooled it to 1400 K in 9 ps and then to 100 K, and relaxed it. r²SCAN in VASP at 420 eV (PAW, Γ point, dipole correction) then relaxed it for up to 12 steps, towards 0.12 eV/Å. Atoms tagged 0 stayed where the potentials put them, and those tagged 2 moved as one body. A threshold shift is the vacuum step of a blank, which is the same stack with a layer of HfO₂, less this stack's. The learned potential is poor for open 4f shells, so it melted Y in place of Gd, and only the DFT relaxation tells the two apart. There Gd is trivalent, with its 4f electrons held in the core, so their levels are left out of the gap. Our DFT code has no PAW file of Eu, Gd or Yb with 4f in the core, so VASP calculated these cells. The undoped ones are our DFT code's.", "check_against_measurements": "This method missed its check: for six elements, differences between mean shifts were 0.32 V off, where 0.25 was allowed and predicting no change gives 0.44. That supports a large change's direction, and not its size. The other quantities are unchecked. No measured shift was compared for Ac. Measured with Gd alone, in other stacks: about −0.35 V from a cap of unknown dose, though +0.11 V without the gate's silicon overlayer (Caraveo-Frescas et al., Applied Physics Letters, 2012).", "limits": "There is no silicon channel, gate metal or fixed charge, and the layer was put at the interface by hand. The potentials have no explicit long-range electrostatics. PET-MAD's energies favour large dipoles more than r²SCAN's do, so it probably exaggerates differences between layers. The slab's free faces can set its gap. The melt's height is fixed by an assumed volume for each oxide, which the added thickness mostly repeats.", "note": "This is one small glass. Its step scatters from glass to glass by 0.6 to 1.2 V, depending on the layer, so only the mean of many is a prediction. A state's shares are of its weight inside VASP's PAW spheres, and another division would give other shares.", "zero_of_the_shifts": "The blank only adds HfO₂ to HfO₂, which should shift nothing, yet its vacuum step lies 0.26 ± 0.05 V from that of the stack with no layer, for an unknown cause. So the zero of these shifts is unsure by about that much, and those from the blank were mostly more negative than the measured ones.", "threshold_shift_of_all_cells_V": {"mean": -0.62, "standard_error": 0.065, "cells": 128, "mean_from_the_stack_with_no_layer": -0.355}, "r2SCAN": {"vacuum_step_hafnia_less_silica_eV": -0.938, "slab_gap_eV": 3.809, "highest_filled_state_shares": {"Si": 0.0, "O": 0.83, "Hf": 0.01, "Ac": 0.14, "Gd": 0.02}, "lowest_empty_state_shares": {"Si": 0.0, "O": 0.13, "Hf": 0.87, "Ac": 0.0, "Gd": 0.0}, "threshold_shift_V": -0.979, "largest_force_left_eV_per_angstrom": 0.271, "dopants": {"Ac": {"effective_coordination_number": 5.85, "oxygen_bond_angstrom": 2.526, "share_of_its_oxygens_on_Si": 0.24, "share_of_its_oxygens_on_Hf": 0.6}, "Gd": {"effective_coordination_number": 4.44, "oxygen_bond_angstrom": 2.222, "share_of_its_oxygens_on_Si": 0.44, "share_of_its_oxygens_on_Hf": 0.22}}, "Si_O_Si_bridges": 45, "oxygens_on_one_Si": 6, "O_O_bonds": 0}, "structure_from_the_learned_potentials": {"cell_angstrom": [10.5, 10.5, 30.0], "elements": "Si Si O O Si O Si O O O O O Si O O O Si O O O O Si O O Si O O O O O Si O O O O O O Si O O Si O O O Si O O O O O O Si O Si O O O Si O Si Si O Si Si Si Si Si O Si O Si O O O O Hf O Hf O O Hf O O Hf Hf Hf O Hf Hf O Hf O O O O O O O O Hf Hf O O O Hf Hf O Hf O O O O O Hf O O Hf Hf O O O Hf O O O O O Hf O O O Hf Hf O O O O Hf Hf Hf O O O O O Ac O Ac O O Ac O Gd Ac O O Gd O O Ac O O O Ac", "tags": "11101100101010010100111100111001100011101110011100100000011110100000011022212222111112112111122221212221221222112112221111211121112221221121212111111111111111111111", "positions_angstrom": [[8.11, 8.395, 11.909], [9.907, 4.517, 11.457], [9.897, 7.641, 9.946], [8.092, 8.083, 7.882], [0.181, 2.745, 9.252], [7.591, 7.087, 11.053], [3.524, 4.917, 7.907], [3.116, 3.634, 6.963], [1.392, 9.54, 10.044], [4.098, 6.416, 5.415], [4.06, 1.882, 15.841], [0.769, 2.7, 5.986], [0.46, 8.437, 10.856], [2.774, 8.664, 6.385], [2.64, 6.227, 7.548], [7.623, 1.464, 9.849], [5.498, 5.743, 6.048], [0.204, 4.155, 10.078], [1.29, 6.825, 5.46], [4.812, 10.078, 5.979], [3.76, 8.608, 10.687], [4.335, 4.767, 10.769], [10.397, 1.664, 10.512], [3.386, 0.747, 10.785], [6.309, 0.128, 6.174], [5.06, 5.32, 7.554], [3.684, 7.898, 13.324], [3.702, 6.003, 11.604], [3.415, 4.597, 9.462], [6.863, 2.955, 7.617], [2.055, 2.389, 6.942], [5.164, 2.065, 9.371], [1.594, 7.66, 11.737], [10.346, 6.828, 7.801], [1.585, 2.335, 8.501], [8.13, 5.674, 8.895], [9.788, 8.915, 11.934], [7.308, 0.77, 11.29], [5.822, 1.235, 11.787], [6.619, 6.899, 5.991], [10.023, 1.69, 12.142], [0.19, 0.906, 13.39], [10.419, 5.79, 12.217], [3.594, 10.123, 8.414], [2.75, 7.057, 6.154], [8.292, 4.498, 11.213], [5.883, 5.115, 10.424], [9.935, 6.358, 15.072], [6.418, 1.572, 5.414], [9.166, 7.465, 5.56], [8.427, 1.334, 12.305], [3.431, 10.082, 6.808], [10.021, 4.987, 6.049], [7.791, 7.989, 6.274], [2.642, 0.963, 6.444], [6.151, 4.342, 5.44], [6.517, 0.387, 7.759], [3.226, 7.55, 11.816], [7.897, 8.218, 13.462], [3.018, 9.883, 9.938], [4.598, 1.833, 10.874], [9.66, 3.036, 7.969], [7.421, 5.595, 10.401], [9.029, 7.041, 8.721], [10.364, 6.546, 6.19], [6.956, 3.012, 5.984], [6.589, 1.735, 8.644], [8.534, 3.008, 5.587], [9.867, 3.431, 6.395], [0.809, 0.658, 16.906], [3.063, 7.583, 14.825], [7.341, 9.453, 5.721], [5.981, 7.47, 24.58], [8.373, 9.219, 22.572], [3.173, 0.469, 24.527], [5.62, 3.946, 19.186], [5.652, 2.22, 22.769], [9.79, 0.466, 23.058], [5.98, 0.47, 24.58], [3.123, 9.221, 22.57], [0.373, 3.973, 19.339], [9.063, 10.104, 18.742], [1.21, 9.134, 18.848], [2.965, 2.267, 20.439], [0.362, 0.637, 18.872], [7.124, 9.219, 24.157], [1.756, 4.012, 20.779], [8.214, 2.178, 20.415], [4.539, 7.47, 23.053], [3.986, 5.279, 18.775], [2.747, 9.191, 20.429], [9.588, 0.533, 20.943], [3.925, 9.579, 18.788], [5.652, 5.719, 22.768], [3.123, 2.221, 22.571], [0.731, 0.466, 24.583], [3.123, 5.723, 22.571], [6.835, 2.147, 18.797], [8.421, 3.971, 24.532], [8.177, 5.542, 20.463], [1.876, 5.717, 24.158], [5.98, 3.971, 24.581], [0.401, 9.218, 22.77], [1.613, 7.413, 20.622], [7.126, 5.719, 24.158], [1.876, 2.217, 24.158], [7.368, 9.66, 11.197], [7.125, 2.219, 24.158], [0.731, 3.968, 24.586], [3.171, 3.969, 24.526], [4.152, 7.474, 20.766], [9.63, 2.35, 18.904], [8.372, 2.221, 22.573], [7.852, 9.299, 17.263], [6.983, 7.633, 16.643], [3.172, 7.47, 24.529], [9.788, 7.467, 23.058], [4.54, 3.971, 23.054], [4.251, 0.47, 20.929], [9.553, 3.964, 20.935], [6.7, 5.815, 19.179], [2.892, 5.764, 20.453], [0.4, 5.718, 22.771], [1.706, 2.564, 18.665], [1.766, 0.576, 20.385], [9.22, 7.51, 20.596], [0.4, 2.218, 22.773], [8.259, 9.464, 20.504], [4.32, 3.954, 20.907], [9.517, 7.876, 17.448], [0.732, 7.467, 24.583], [1.877, 9.216, 24.157], [9.788, 3.967, 23.059], [4.056, 8.054, 16.014], [8.422, 7.47, 24.532], [8.422, 0.468, 24.53], [7.054, 3.852, 20.695], [0.186, 7.36, 19.009], [4.54, 0.471, 23.055], [5.565, 0.445, 19.292], [5.651, 9.22, 22.767], [1.397, 5.703, 18.71], [8.372, 5.722, 22.573], [8.573, 10.494, 15.835], [6.04, 10.443, 17.297], [3.075, 10.322, 16.504], [2.663, 6.004, 14.953], [3.114, 3.856, 16.714], [9.4, 5.426, 18.833], [8.523, 3.25, 15.73], [6.524, 2.036, 16.118], [1.087, 3.502, 15.51], [10.167, 1.868, 15.413], [8.29, 5.614, 16.548], [10.228, 3.291, 12.553], [6.988, 0.538, 20.772], [0.806, 5.136, 14.09], [5.764, 4.122, 17.115], [4.202, 3.301, 11.503], [5.107, 7.413, 18.133], [6.764, 8.965, 19.259], [1.834, 8.655, 14.992], [4.331, 2.174, 18.912], [9.945, 8.738, 14.534]]}, "structure_after_r2SCAN": {"cell_angstrom": [10.5, 10.5, 30.0], "elements": "Si Si O O Si O Si O O O O O Si O O O Si O O O O Si O O Si O O O O O Si O O O O O O Si O O Si O O O Si O O O O O O Si O Si O O O Si O Si Si O Si Si Si Si Si O Si O Si O O O O Hf O Hf O O Hf O O Hf Hf Hf O Hf Hf O Hf O O O O O O O O Hf Hf O O O Hf Hf O Hf O O O O O Hf O O Hf Hf O O O Hf O O O O O Hf O O O Hf Hf O O O O Hf Hf Hf O O O O O Ac O Ac O O Ac O Gd Ac O O Gd O O Ac O O O Ac", "tags": "11101100101010010100111100111001100011101110011100100000011110100000011022212222111112112111122221212221221222112112221111211121112221221121212111111111111111111111", "positions_angstrom": [[8.187, 8.341, 12.009], [9.847, 4.515, 11.445], [9.911, 7.669, 9.919], [8.092, 8.083, 7.882], [0.184, 2.766, 9.237], [7.633, 7.053, 11.117], [3.524, 4.917, 7.907], [3.116, 3.634, 6.963], [1.414, 9.534, 10.068], [4.098, 6.416, 5.415], [4.333, 2.725, 15.463], [0.769, 2.7, 5.986], [0.485, 8.414, 10.86], [2.774, 8.664, 6.385], [2.64, 6.227, 7.548], [7.618, 1.392, 9.836], [5.498, 5.743, 6.048], [0.188, 4.161, 10.076], [1.29, 6.825, 5.46], [4.812, 10.078, 5.979], [3.792, 8.538, 10.468], [4.343, 4.778, 10.781], [10.39, 1.649, 10.415], [3.419, 0.72, 10.794], [6.309, 0.128, 6.174], [5.06, 5.32, 7.554], [3.893, 8.274, 13.063], [3.748, 6.022, 11.665], [3.413, 4.636, 9.473], [6.863, 2.955, 7.617], [2.055, 2.389, 6.942], [5.167, 2.072, 9.367], [1.672, 7.619, 11.719], [10.346, 6.828, 7.801], [1.585, 2.335, 8.501], [8.13, 5.674, 8.895], [9.842, 8.924, 11.92], [7.333, 0.697, 11.29], [5.853, 1.21, 11.77], [6.619, 6.899, 5.991], [10.063, 1.692, 12.031], [0.411, 1.026, 13.199], [10.268, 5.866, 12.101], [3.594, 10.123, 8.414], [2.75, 7.057, 6.154], [8.234, 4.43, 11.166], [5.867, 5.162, 10.399], [10.341, 7.107, 14.972], [6.418, 1.572, 5.414], [9.166, 7.465, 5.56], [8.501, 1.244, 12.258], [3.431, 10.082, 6.808], [10.021, 4.987, 6.049], [7.791, 7.989, 6.274], [2.642, 0.963, 6.444], [6.151, 4.342, 5.44], [6.517, 0.387, 7.759], [3.337, 7.612, 11.717], [8.067, 8.169, 13.57], [3.027, 9.884, 9.919], [4.625, 1.821, 10.88], [9.66, 3.036, 7.969], [7.417, 5.599, 10.408], [9.029, 7.041, 8.721], [10.364, 6.546, 6.19], [6.956, 3.012, 5.984], [6.589, 1.735, 8.644], [8.534, 3.008, 5.587], [9.867, 3.431, 6.395], [1.036, 1.585, 16.594], [3.335, 8.296, 14.625], [7.341, 9.453, 5.721], [6.207, 8.506, 24.212], [8.599, 10.254, 22.205], [3.399, 1.505, 24.16], [5.871, 4.939, 18.842], [5.878, 3.255, 22.401], [10.016, 1.502, 22.69], [6.206, 1.506, 24.213], [3.35, 10.256, 22.203], [0.601, 4.988, 19.015], [9.291, 11.14, 18.42], [1.412, 10.146, 18.556], [3.194, 3.276, 20.087], [0.609, 1.644, 18.538], [7.35, 10.254, 23.79], [1.998, 5.022, 20.442], [8.439, 3.18, 20.059], [4.765, 8.505, 22.686], [4.22, 6.252, 18.451], [2.95, 10.2, 20.074], [9.823, 1.555, 20.612], [4.133, 10.583, 18.465], [5.878, 6.754, 22.4], [3.349, 3.256, 22.203], [0.957, 1.502, 24.216], [3.349, 6.758, 22.204], [7.054, 3.123, 18.485], [8.647, 5.006, 24.164], [8.418, 6.559, 20.085], [2.102, 6.752, 23.791], [6.206, 5.006, 24.214], [0.627, 10.254, 22.403], [1.847, 8.416, 20.265], [7.352, 6.754, 23.791], [2.102, 3.253, 23.791], [7.385, 9.586, 11.286], [7.351, 3.254, 23.791], [0.957, 5.003, 24.219], [3.398, 5.005, 24.159], [4.377, 8.482, 20.441], [9.872, 3.355, 18.604], [8.599, 3.256, 22.206], [8.053, 10.297, 17.002], [7.224, 8.646, 16.383], [3.399, 8.506, 24.162], [10.014, 8.503, 22.691], [4.766, 5.006, 22.686], [4.489, 1.507, 20.593], [9.795, 5.01, 20.597], [6.93, 6.79, 18.831], [3.115, 6.767, 20.096], [0.627, 6.753, 22.404], [1.914, 3.552, 18.362], [2.009, 1.588, 20.058], [9.472, 8.528, 20.261], [0.626, 3.253, 22.406], [8.503, 10.489, 20.159], [4.567, 4.958, 20.571], [9.777, 8.922, 17.112], [0.958, 8.503, 24.216], [2.103, 10.252, 23.79], [10.015, 5.003, 22.692], [4.371, 8.958, 15.656], [8.648, 8.505, 24.165], [8.648, 1.504, 24.163], [7.318, 4.859, 20.325], [0.407, 8.35, 18.651], [4.766, 1.506, 22.688], [5.79, 1.45, 18.972], [5.877, 10.256, 22.4], [1.629, 6.7, 18.412], [8.599, 6.757, 22.206], [8.714, 11.443, 15.526], [6.255, 11.404, 17.017], [3.305, 11.203, 16.098], [2.988, 6.741, 14.93], [3.368, 4.686, 16.432], [9.625, 6.433, 18.475], [8.8, 4.141, 15.416], [6.757, 2.923, 15.761], [1.424, 4.232, 15.024], [10.381, 2.705, 14.997], [8.382, 6.528, 16.103], [10.131, 3.279, 12.492], [7.231, 1.545, 20.434], [1.122, 5.973, 13.824], [6.024, 5.062, 16.781], [4.245, 3.302, 11.497], [5.344, 8.406, 17.852], [6.998, 9.959, 18.977], [2.076, 9.33, 14.667], [4.555, 3.179, 18.574], [10.143, 9.484, 14.503]]}, "run_times": ["melt and quench of 2 cells with the learned potential PET-MAD, 64 runs (164 atoms): 2,941 to 5,178 s each on 4 vCPUs (AMD EPYC, Intel Xeon).", "r²SCAN relaxation in VASP, 128 runs (164 atoms): 1,108 to 4,688 s each on 16 vCPUs (AMD EPYC, Intel Xeon).", "HSE06 single point in VASP, 4 runs (164 atoms): 1,620 to 2,258 s each on 16 vCPUs (AMD EPYC, Intel Xeon)."]}